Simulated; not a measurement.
{"formula": "La2Au3ZnSi4", "space_group": "P-4m2", "property": "optical response and colour of a metal", "method": {"name": "r²SCAN", "program": "dft", "known_error": "In our tests on 21 metals, its reflectance near 633 nm missed the measured one by 4 percentage points in the median, but by 19 to 28 in copper, TiN and AuAl₂, and in an earlier test by 38 in VN."}, "notes": ["The spectrum is that of independent particles, without local fields or spin–orbit coupling. The free electrons' damping isn't calculated, but taken as 0.1 eV. The transitions between bands are smeared by 0.1 eV, and their lifetimes, which would smooth peaks and dips, are left out.", "A reflectance is a flat surface's at normal incidence, and the colour is that of its mirror reflection in daylight. They and ε are means over polarisations. The film is free-standing and has that mean ε, and the sunlight is AM1.5G. The sphere is far smaller than the wavelength, and a value for a range is a mean over photon energy. The dip is the lowest clear local minimum from 390 to 750 nm, and its place is only rough.", "r²SCAN puts the filled d bands of Au too high, so any transitions from them begin too low, in a true metal by some tenths of an eV. r²SCAN misplaces the f levels of La, so the transitions from or to them are unreliable.", "The lowest plasmon is taken as the first energy at which ε₁ rises through zero with an ε₂ under 2, or under 5 if that zero is sharp. The strongest peak of energy loss can lie far higher. Over 8 eV ε₁ often grazes zero, so the plasmon can be many eV wide, and another zero could have counted. Its energy hasn't been tested against measurement."], "values": {"unscreened_plasma_energy_of_free_electrons_eV": 3.81, "least_unscreened_plasma_energy_over_polarisations_eV": 2.74, "polarisation_of_plasmon_and_onset": "across c", "lowest_plasmon_eV": 13.55, "interband_onset_eV": null, "reflectance_percent": {"450 nm": 53, "550 nm": 51, "633 nm": 49, "650 nm": 49}, "permittivity_at_633_nm": {"ε1": 5.4, "ε2": 19}, "dip_in_reflectance": {"wavelength_nm": 660, "reflectance_percent": 49}, "interband_ε2": {"0.5 eV": 62, "0.75 eV": 47, "1 eV": 34, "1.25 eV": 22, "1.5 eV": 18, "2 eV": 20, "3 eV": 16, "5 eV": 6.9}, "colour_CIELAB": {"L*": 77, "a*": -1, "b*": -1, "C*": 1}, "sunlight_absorbed_by_an_opaque_piece_percent": 43, "daylight_through_a_10_nm_film_percent": 22, "width_of_hyperbolic_range_eV": 0.0, "absorption_of_a_small_sphere_in_water_um2_per_um3": {"400 to 700 nm": 13, "700 to 1350 nm": 6.1}, "mean_interband_ε2_from_800_to_2500_nm": 35}, "structure": {"cell": {"a": 4.374, "c": 10.181}, "sites": [["La", "2g", 0, 0.5, 0.2496], ["Au", "1a", 0, 0, 0], ["Au", "2g", 0, 0.5, 0.6237], ["Zn", "1b", 0.5, 0.5, 0], ["Si", "1c", 0.5, 0.5, 0.5], ["Si", "1d", 0, 0, 0.5], ["Si", "2g", 0, 0.5, 0.8679]], "relaxed_in": "r²SCAN", "starting_structure": "a calculated one from the Alexandria database"}, "ground_state": {"method": "r²SCAN", "program": "dft", "energy_above_hull_meV_per_atom": 15, "magnetic_order": "none"}, "notes_on_the_results": {"notes": ["The free electrons' plasma energy is 3.81 eV (4.2 across c and 2.7 along c). The plasmon is given for light polarised across c, where the crystal conducts best. That polarisation's ε₁ first rises through zero at 1.65 eV, but with an ε₂ of 17 that is too damped to count as a plasmon. The lowest zero that is sharp, or has little loss, is the plasmon at 13.55 eV.", "For light polarised across c, the ε₂ of the transitions between bands is already over 1 at 0.3 eV, the lowest energy that is looked at, so no onset is given. A clear window, in which it stays under 1 just above the plasmon, is looked for only where the plasmon lies under 5 eV.", "The absorption of a small sphere of it in water has no strong, clear peak between 0.5 and 5 eV, but rises to 77 μm² per μm³ by 5 eV. The sphere's plasmon needs ε₁ near −3.5 and a small ε₂.", "From 2.60 eV to 3.38 eV, ε₁ is negative for one polarisation and positive for another, and that is the widest of several such stretches. But to count as hyperbolic it has to be larger in size than ε₂ in both, and no such range is 0.05 eV wide. Within that stretch it comes nearest at 2.76 eV, where ε is −1.5 + 19i across c and 1.3 + 17i along c."]}, "run_times": {"this_property": ["r²SCAN single point with independent-particle optics (10 atoms, 294 k-points, 147-point k-mesh for the optics, 135 bands, k·p interpolation between the k-points): 74 s on 4 vCPUs (AMD EPYC)."]}}